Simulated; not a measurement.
{"formula": "CuGeO3", "space_group": "P2_1/c", "property": "orbital make-up of the electronic states", "method": {"name": "r²SCAN, with Löwdin's projections of the states", "program": "our DFT code", "known_error": "In our tests on 61 crystals, our DFT code and VASP agreed within 0.05 eV on a centre and 1 point on a share nine times in ten, but another choice of orbitals often changes a share by 10 to 60% of itself, and typically moves a centre by 0.1 eV, or by 0.3 for an early metal's d and 0.7 for a metal's p."}, "notes": ["Our DFT code projects the states on free atoms' orbitals, made orthogonal by Löwdin's method, and our own script averages over energy, so counts and shares are approximate.", "A shell's centre is the mean energy of the middle 80% of its filled states, over all its element's atoms, and its marks are the means around their 10% and 90% points. Its count includes its share of the bonds, so a formally empty shell has one too.", "What a shell has below the lowest energy that is counted, as in the 2s bands of N, O and F, is left out, so its count can be short.", "Energies are from the valence-band top, and states are counted down to −12 eV, or −17 for Ge 4s. A shell may have gaps between its marks, so its centre is a mean and needn't be a level. Weight in a distant band can pull a mark far out, and the centre too.", "The shares of the highest filled and the lowest empty state are means over any states that are degenerate with them. Those within 0.3 eV can differ, since a flatter band nearby can outweigh that state.", "The rest of the states lies in shells that aren't named, such as most elements' outer s, or in no orbital, as between the atoms. Most metals' empty p shells aren't projected on, so their neighbours' counts and shares take in part of that weight.", "The remaining notes are on the crystal's structure and ground state.", "A real form can lie above another if it is made at high pressure or temperature. DFT can also misrank two forms, as r²SCAN puts rutile above anatase, and hcp Co above bcc.", "r²SCAN can choose the wrong magnetic order, or give one to a crystal that really has none."], "caution": "The crystal's structure or ground state is in some doubt; see the notes after the results.", "values": {"filled_shells": {"Cu 3d": {"electrons_per_atom": 9.2, "centre_eV": -2.2, "lower_mark_eV": -4.8, "upper_mark_eV": -0.7}, "Ge 4s": {"electrons_per_atom": 0.6, "centre_eV": -8.69, "lower_mark_eV": -9.9, "upper_mark_eV": -5.4}, "Ge 4p": {"electrons_per_atom": 1.0, "centre_eV": -5.69, "lower_mark_eV": -7.4, "upper_mark_eV": -2.8}, "O 2p": {"electrons_per_atom": 5.1, "centre_eV": -3.84, "lower_mark_eV": -7.2, "upper_mark_eV": -1.0}}, "shares_within_0.3_eV_of_the_valence_band_top_percent": {"O 2p": 55, "Cu 3d": 39, "Ge 4p": 1, "the rest": 4}, "shares_within_0.3_eV_of_the_conduction_band_bottom_percent": {"Cu 3d": 62, "O 2p": 29, "Ge 4p": 2, "Ge 4s": 1, "the rest": 7}, "shares_of_the_highest_filled_state_percent": {"O 2p": 57, "Cu 3d": 37, "Ge 4p": 1, "Ge 4s": 1, "the rest": 4}, "shares_of_the_lowest_empty_state_percent": {"Cu 3d": 64, "O 2p": 26, "Ge 4p": 2, "Ge 4s": 1, "the rest": 8}}, "structure": {"cell": {"a": 4.854, "b": 6.745, "c": 6.254, "beta": 93.64}, "sites": [["Cu", "2a", 0, 0, 0], ["Cu", "2c", 0, 0, 0.5], ["Ge", "4e", 0.4966, 0.2026, 0.2534], ["O", "4e", 0.1517, 0.1133, 0.2541], ["O", "4e", 0.3286, 0.697, 0.5004], ["O", "4e", 0.3421, 0.0449, 0.6837]], "relaxed_in": "r²SCAN", "starting_structure": "a calculated one from the Materials Project"}, "ground_state": {"method": "r²SCAN", "program": "our DFT code", "energy_above_hull_meV_per_atom": 80, "magnetic_order": "antiferromagnetic", "kind_of_order_is_decided_in_this_method": false}, "notes_on_the_results": {"notes": ["The remaining notes are on the crystal's structure and ground state.", "Another structure of this formula, a measured one (COD 1539510) in space group Pmma, lies 44 meV per atom below the crystal.", "The magnetic order is undecided, since the lowest states are too close to rank with confidence.", "Without a U, the gap in r²SCAN of a compound with moments on an open d shell can be several times too narrow."]}, "run_times": {"this_property": ["Our DFT code, r²SCAN single point with density of states (40 atoms, 48 k-points, 486-point k-mesh for the density of states, spin-polarised): 1.8 min on 16 vCPUs (AMD EPYC)."]}}